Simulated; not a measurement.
{"formula": "Cs2BaCu3F12", "space_group": "C2/m", "property": "band gap", "method": {"name": "HSE06, without phonons or spin–orbit coupling", "program": "dft", "known_error": "In our tests HSE06 left no gap in two magnets that are measured to have one of about 1 eV or more."}, "notes": ["The calculation keeps the crystal's symmetry, so it could miss a gap that needs orbitals or charges to order, or atoms to pair.", "The remaining notes are on the crystal's structure and ground state.", "Without a U, r²SCAN can turn an insulating oxide or halide with moments into a metal.", "r²SCAN can give a metal moments that are too large, or that the real one lacks, and can choose the wrong order."], "caution": "The crystal's structure or ground state is in some doubt; see the notes after the results.", "values": {"band_gap_eV": 0.0}, "structure": {"cell": {"a": 12.573, "b": 7.539, "c": 7.476, "beta": 125.39}, "sites": [["Cs", "4i", 0.4035, 0, 0.6331], ["Ba", "2a", 0, 0, 0], ["Cu", "2c", 0, 0, 0.5], ["Cu", "4e", 0.25, 0.25, 0], ["F", "4i", 0.1192, 0, 0.4277], ["F", "4i", 0.2664, 0, 0.1019], ["F", "8j", 0.0945, 0.1844, 0.717], ["F", "8j", 0.1422, 0.2886, 0.0908]], "relaxed_in": "r²SCAN", "starting_structure": "a calculated one from the Alexandria database"}, "ground_state": {"method": "r²SCAN", "program": "dft", "energy_above_hull_meV_per_atom": 6, "band_gap_eV": 0.0, "magnetic_order": "antiferromagnetic", "kind_of_order_is_decided_in_this_method": false}, "notes_on_the_results": {"notes": ["The bands touch, cross or nearly do, so any gap is under 0.05 eV.", "The band edges aren't followed once the gap has closed, so how far the bands overlap or have crossed is unknown.", "The remaining notes are on the crystal's structure and ground state.", "The crystal's relaxation began in space group R-3m with 18 atoms in the primitive cell, and didn't keep that symmetry.", "The magnetic order is undecided, since the lowest states are too close to rank with confidence.", "A non-collinear magnetic order, of which none was calculated, is likely to be lower.", "The ground state's Fermi level lies about 0.5 eV above a gap of about 0.4 eV, with 2 electrons between them for every 36 atoms."]}, "run_times": {"this_property": ["HSE06 single point with band energies, 2 runs (36 atoms, 30 k-points, bands at 6 k-points, spin-polarised): 3.4 to 4.8 min each on 32 vCPUs (Intel Xeon).", "PBEsol+U single point, 2 runs (36 atoms, 4 k-points, spin-polarised): 16 to 28 s each on 4 vCPUs (Intel Xeon).", "PBEsol+U search for the lowest filling of the orbitals (36 atoms, 4 k-points, spin-polarised, light settings): 3.6 min on 4 vCPUs (Intel Xeon).", "Together these used 4.6 vCPU-hours."]}}